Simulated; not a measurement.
{"formula": "In3SeS3", "space_group": "I-43m", "property": "surface energy and work function", "of": {"face": "(1 0 0)", "termination": "S, with In3SeS2 at 0.12 Å beneath it as cut"}, "method": {"name": "r²SCAN on a slab", "program": "dft", "known_error": "In our r²SCAN tests, work functions were 0.2 eV too low on average and up to 0.7 (37 faces of 16 crystals), and five elements' mean surface energies within 21% of measurement; compounds' are untested."}, "notes": ["The surface stress is rough: in our test on one face of a metal, it went from 0.8 to 1.9 N/m with the mesh and the thickness.", "The cut breaks 10.1 In–S (2.68 to 2.74 Å) bonds per nm², for the two new faces together.", "The slab is bare and stoichiometric. A learned potential (PET-OMat) chose its cut and starting positions, from which r²SCAN relaxed it. A reconstruction may have been missed, and no other thickness was tried."], "caution": "Some of these results are doubtful; see the notes after them.", "structure": {"cell": {"a": 10.923}, "sites": [["In", "24g", 0.1248, 0.1248, 0.3692], ["Se", "8c", 0.1239, 0.1239, 0.1239], ["S", "24g", 0.1255, 0.1255, 0.6147]], "relaxed_in": "r²SCAN", "starting_structure": "a calculated one from the Alexandria database", "slab": {"atoms": 56, "thickness_A": 10.9, "surface_cell": {"a": 10.92, "b": 10.92, "gamma": 90.0}}}, "values": {"surface_energy_J_per_m2": 0.25, "work_function_eV": null, "tensile_surface_stress_averaged_over_directions_N_per_m": 0.2, "outer_atoms_move_out_from_slab_middle_A": {"S": 0.34}}, "ground_state": {"method": "r²SCAN", "program": "dft", "energy_above_hull_meV_per_atom": 71, "magnetic_order": "none"}, "notes_on_the_results": {"notes": ["The crystal has next to no gap, but the slab has one of 0.45 eV, and its Fermi level is taken at the middle of that. So its levels are unreliable, and aren't given as values.", "The atoms of so soft a crystal can stay where the learned potential left them, with forces under the limit, so the outer atoms' moves are unsure.", "Another cut of this face gives 0.23 J/m².", "The remaining notes are on the crystal's structure and ground state.", "The ground state's Fermi level lies about 1.2 eV above a gap of about 0.7 eV, with 4 electrons between them for every 28 atoms."]}, "run_times": {"this_property": ["The learned potential PET-OMat, first guess at the structure, which DFT may not use (28 atoms): 13 s on 4 vCPUs (AMD EPYC).", "The learned potential PET-OMat, screening and relaxations of candidate slabs, 4 runs: from 79 s (at most 112 atoms, 1 face) to 3.5 min (at most 191 atoms, 2 faces) on 16 vCPUs, summing to 10 min.", "r²SCAN relaxation in a fixed cell, 5 runs (cell with vacuum): from 51 s (56 atoms, 16 k-points, 7 steps) to 4.0 min (84 atoms, 12 k-points, 9 steps) on 16 vCPUs (AMD EPYC), summing to 11 min.", "r²SCAN single point, 8 runs: from 32 s (56 atoms, 25 k-points, cell with vacuum) to 7.3 min (84 atoms, 24 k-points, cell with vacuum) on 16 vCPUs, summing to 20 min.", "r²SCAN single point with band energies, 2 runs (56 atoms, 25 k-points, bands at 8 k-points, cell with vacuum): 53 to 71 s each on 16 vCPUs (AMD EPYC).", "Together these used 12 vCPU-hours.", "These runs were for 5 cuts of its faces together."]}}